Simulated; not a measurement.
{"material": "amorphous Sc₀.₆Y₀.₄O₀.₉₁N₀.₃₉ on GaN", "family": "amorphous insulators on GaN and silicon carbide", "design": {"channel": "GaN", "host": "Sc", "guest": "Y", "share": 0.4, "nitrogen": 0.3}, "what": "one periodic stack of amorphous Sc₀.₆Y₀.₄O₀.₉₁N₀.₃₉ and GaN(0001), with two interfaces", "formula": "Ga120Sc30Y20H18N142O51", "method": "Quenched from the melt with the learned potential PET-MAD, and partly relaxed in r²SCAN with the channel's inner planes held. The barriers use this stack's line-up, HSE06 edges for the channel, and dielectric-dependent PBE0 edges for the vibrating glass. The channel is two mirrored halves, whose backs are capped with hydrogen and face each other across a gap.", "check_against_measurements": {"summary": "Barriers for holes were compared with 18 photoemission values from three groups, mostly of simple oxides on GaN. A change of insulator within one group's values was 0.63 eV off, against 1.03 eV for predicting no change, but among the metal oxides alone it was hardly better than predicting no change. Barriers for electrons failed the same check (1.6 eV off, no better than no change), and oxynitrides, the interface's own dipole and the other properties are unchecked.", "properties": {"barrier for holes": {"bar": "missed, with an error in a change of 0.63 eV, where 0.5 was allowed and predicting no change gives 1.03", "least_change_taken_as_resolved": "0.65 eV"}}, "failed": {"barrier for electrons": "an error in a change of 1.63 eV, against a bar of 0.50 and 1.60 for predicting no change"}}, "known_limit": "Against 12 measured cases on GaN and SiC, ten of this method's conduction edges were within about 0.8 eV, as often high as low. MgO's was about 3 eV too low, and that of an oxide of Al and Ti 1.5 eV too high. So a change in the barrier for electrons between insulators was no better than predicting none.", "caveats": ["By our own rule, a cell is partly crystallised if its cations' strongest Bragg peak is over half a perfect crystal's. Glassy ones have 0.15 to 0.4 of it, and some lie between.", "The hybrid's gaps of these glasses can miss those of real films by about 2 eV either way. Silica's is 9.9 eV against a measured 8.9 (Afanas'ev and Stesmans, 2000), and MgO's barriers on GaN are 2.3 eV for holes and 0.1 for electrons, against a measured 1.2 and 2.8 (Supardan and colleagues, 2019)."], "quench_ps": 13.8, "partly_crystallised": false, "strongest_bragg_peak_of_the_cations": 0.273, "barriers_ev": {"electrons": 0.914, "holes": -0.058}, "r2scan_gap_at_one_k_point_ev": 1.173, "largest_force_left_ev_angstrom": 0.046, "structure_from_learned_potential": {"lattice_angstrom": [[9.567, 5.524, 0.0], [-9.567, 5.524, 0.0], [0.0, 0.0, 47.631]], "sites_fractional": [["Ga", 0.9995, 0.4935, 0.5911], ["Ga", 0.1488, 0.8213, 0.5875], ["Ga", 0.9901, 0.0072, 0.5893], ["Ga", 0.1751, 0.3414, 0.5887], ["Ga", 0.3272, 0.6777, 0.5936], ["Ga", 0.319, 0.1562, 0.5876], ["Ga", 0.5011, 0.5039, 0.5824], ["Ga", 0.6535, 0.8222, 0.592], ["Ga", 0.4973, 0.0016, 0.5887], ["Ga", 0.6659, 0.3375, 0.5902], ["Ga", 0.8621, 0.6816, 0.589], ["Ga", 0.8271, 0.1631, 0.5939], ["N", 0.159, 0.6604, 0.5754], ["N", 0.324, 0.9912, 0.5754], ["N", 0.1625, 0.1703, 0.5748], ["N", 0.338, 0.5129, 0.5758], ["N", 0.4948, 0.8328, 0.5761], ["N", 0.4936, 0.3295, 0.577], ["N", 0.6773, 0.6655, 0.5769], ["N", 0.8186, 0.9957, 0.5766], ["N", 0.6663, 0.172, 0.5766], ["N", 0.835, 0.5008, 0.5769], ["N", 0.0016, 0.8498, 0.5722], ["N", 0.9992, 0.3286, 0.577], ["Ga", 0.1662, 0.6653, 0.5348], ["Ga", 0.3322, 0.9978, 0.5344], ["Ga", 0.165, 0.1664, 0.5343], ["Ga", 0.3318, 0.5021, 0.5342], ["Ga", 0.4992, 0.8326, 0.5354], ["Ga", 0.4996, 0.3312, 0.5341], ["Ga", 0.6707, 0.6696, 0.5344], ["Ga", 0.8311, 0.9998, 0.5356], ["Ga", 0.6678, 0.167, 0.5354], ["Ga", 0.8342, 0.5002, 0.5351], ["Ga", 0.0006, 0.8359, 0.5329], ["Ga", 0.9987, 0.3319, 0.5356], ["N", 0.0, 0.5, 0.5211], ["N", 0.1667, 0.8333, 0.5211], ["N", 0.0, 0.0, 0.5211], ["N", 0.1667, 0.3333, 0.5211], ["N", 0.3333, 0.6667, 0.5211], ["N", 0.3333, 0.1667, 0.5211], ["N", 0.5, 0.5, 0.5211], ["N", 0.6667, 0.8333, 0.5211], ["N", 0.5, 0.0, 0.5211], ["N", 0.6667, 0.3333, 0.5211], ["N", 0.8333, 0.6667, 0.5211], ["N", 0.8333, 0.1667, 0.5211], ["Ga", 0.0, 0.5, 0.48], ["Ga", 0.1667, 0.8333, 0.48], ["Ga", 0.0, 0.0, 0.48], ["Ga", 0.1667, 0.3333, 0.48], ["Ga", 0.3333, 0.6667, 0.48], ["Ga", 0.3333, 0.1667, 0.48], ["Ga", 0.5, 0.5, 0.48], ["Ga", 0.6667, 0.8333, 0.48], ["Ga", 0.5, 0.0, 0.48], ["Ga", 0.6667, 0.3333, 0.48], ["Ga", 0.8333, 0.6667, 0.48], ["Ga", 0.8333, 0.1667, 0.48], ["N", 0.1667, 0.6667, 0.4666], ["N", 0.3333, 1.0, 0.4666], ["N", 0.1667, 0.1667, 0.4666], ["N", 0.3333, 0.5, 0.4666], ["N", 0.5, 0.8333, 0.4666], ["N", 0.5, 0.3333, 0.4666], ["N", 0.6667, 0.6667, 0.4666], ["N", 0.8333, 1.0, 0.4666], ["N", 0.6667, 0.1667, 0.4666], ["N", 0.8333, 0.5, 0.4666], ["N", 0.0, 0.8333, 0.4666], ["N", 1.0, 0.3333, 0.4666], ["Ga", 0.1667, 0.6667, 0.4255], ["Ga", 0.3333, 1.0, 0.4255], ["Ga", 0.1667, 0.1667, 0.4255], ["Ga", 0.3333, 0.5, 0.4255], ["Ga", 0.5, 0.8333, 0.4255], ["Ga", 0.5, 0.3333, 0.4255], ["Ga", 0.6667, 0.6667, 0.4255], ["Ga", 0.8333, 1.0, 0.4255], ["Ga", 0.6667, 0.1667, 0.4255], ["Ga", 0.8333, 0.5, 0.4255], ["Ga", 0.0, 0.8333, 0.4255], ["Ga", 1.0, 0.3333, 0.4255], ["N", 0.0, 0.5, 0.412], ["N", 0.1667, 0.8333, 0.412], ["N", 0.0, 0.0, 0.412], ["N", 0.1667, 0.3333, 0.412], ["N", 0.3333, 0.6667, 0.412], ["N", 0.3333, 0.1667, 0.412], ["N", 0.5, 0.5, 0.412], ["N", 0.6667, 0.8333, 0.412], ["N", 0.5, 0.0, 0.412], ["N", 0.6667, 0.3333, 0.412], ["N", 0.8333, 0.6667, 0.412], ["N", 0.8333, 0.1667, 0.412], ["Ga", 0.0, 0.5, 0.371], ["Ga", 0.1667, 0.8333, 0.371], ["Ga", 0.0, 0.0, 0.371], ["Ga", 0.1667, 0.3333, 0.371], ["Ga", 0.3333, 0.6667, 0.371], ["Ga", 0.3333, 0.1667, 0.371], ["Ga", 0.5, 0.5, 0.371], ["Ga", 0.6667, 0.8333, 0.371], ["Ga", 0.5, 0.0, 0.371], ["Ga", 0.6667, 0.3333, 0.371], ["Ga", 0.8333, 0.6667, 0.371], ["Ga", 0.8333, 0.1667, 0.371], ["N", 0.1667, 0.6667, 0.3575], ["N", 0.3333, 1.0, 0.3575], ["N", 0.1667, 0.1667, 0.3575], ["N", 0.3333, 0.5, 0.3575], ["N", 0.5, 0.8333, 0.3575], ["N", 0.5, 0.3333, 0.3575], ["N", 0.6667, 0.6667, 0.3575], ["N", 0.8333, 1.0, 0.3575], ["N", 0.6667, 0.1667, 0.3575], ["N", 0.8333, 0.5, 0.3575], ["N", 0.0, 0.8333, 0.3575], ["N", 1.0, 0.3333, 0.3575], ["H", 0.3333, 1.0, 0.3361], ["H", 0.1667, 0.1667, 0.3361], ["H", 0.3333, 0.5, 0.3361], ["H", 0.5, 0.8333, 0.3361], ["H", 0.6667, 0.6667, 0.3361], ["H", 0.6667, 0.1667, 0.3361], ["H", 0.8333, 0.5, 0.3361], ["H", 0.0, 0.8333, 0.3361], ["H", 1.0, 0.3333, 0.3361], ["Ga", 0.0017, 0.5022, 0.0069], ["Ga", 0.1693, 0.8354, 0.9976], ["Ga", 0.0112, 0.0035, 0.9977], ["Ga", 0.1705, 0.3401, 0.0008], ["Ga", 0.3412, 0.6704, 0.9977], ["Ga", 0.3381, 0.1725, 0.0086], ["Ga", 0.4957, 0.4919, 0.9991], ["Ga", 0.6694, 0.8326, 0.0061], ["Ga", 0.502, 0.011, 0.9971], ["Ga", 0.6746, 0.3372, 0.9989], ["Ga", 0.8325, 0.6715, 0.9971], ["Ga", 0.8362, 0.164, 0.9994], ["N", 0.1731, 0.6697, 0.0121], ["N", 0.332, 0.9997, 0.0141], ["N", 0.1701, 0.1743, 0.0148], ["N", 0.3356, 0.5052, 0.0139], ["N", 0.5034, 0.841, 0.0122], ["N", 0.5101, 0.3347, 0.0153], ["N", 0.6613, 0.6616, 0.0138], ["N", 0.8403, 0.9993, 0.0131], ["N", 0.6728, 0.1698, 0.013], ["N", 0.8364, 0.5065, 0.0136], ["N", 0.0035, 0.8343, 0.0128], ["N", 0.9993, 0.3329, 0.0141], ["Ga", 0.1695, 0.6691, 0.0545], ["Ga", 0.333, 0.9978, 0.0551], ["Ga", 0.1651, 0.1671, 0.0557], ["Ga", 0.3341, 0.5011, 0.0544], ["Ga", 0.4991, 0.8344, 0.0543], ["Ga", 0.5032, 0.3354, 0.0559], ["Ga", 0.6663, 0.6646, 0.0548], ["Ga", 0.8358, 0.0011, 0.0548], ["Ga", 0.6671, 0.1671, 0.0538], ["Ga", 0.8319, 0.5011, 0.0549], ["Ga", 0.0003, 0.8332, 0.0535], ["Ga", 0.9996, 0.3318, 0.0554], ["N", 0.0, 0.5, 0.068], ["N", 0.1667, 0.8333, 0.068], ["N", 0.0, 0.0, 0.068], ["N", 0.1667, 0.3333, 0.068], ["N", 0.3333, 0.6667, 0.068], ["N", 0.3333, 0.1667, 0.068], ["N", 0.5, 0.5, 0.068], ["N", 0.6667, 0.8333, 0.068], ["N", 0.5, 0.0, 0.068], ["N", 0.6667, 0.3333, 0.068], ["N", 0.8333, 0.6667, 0.068], ["N", 0.8333, 0.1667, 0.068], ["Ga", 0.0, 0.5, 0.1091], ["Ga", 0.1667, 0.8333, 0.1091], ["Ga", 0.0, 0.0, 0.1091], ["Ga", 0.1667, 0.3333, 0.1091], ["Ga", 0.3333, 0.6667, 0.1091], ["Ga", 0.3333, 0.1667, 0.1091], ["Ga", 0.5, 0.5, 0.1091], ["Ga", 0.6667, 0.8333, 0.1091], ["Ga", 0.5, 0.0, 0.1091], ["Ga", 0.6667, 0.3333, 0.1091], ["Ga", 0.8333, 0.6667, 0.1091], ["Ga", 0.8333, 0.1667, 0.1091], ["N", 0.1667, 0.6667, 0.1225], ["N", 0.3333, 1.0, 0.1225], ["N", 0.1667, 0.1667, 0.1225], ["N", 0.3333, 0.5, 0.1225], ["N", 0.5, 0.8333, 0.1225], ["N", 0.5, 0.3333, 0.1225], ["N", 0.6667, 0.6667, 0.1225], ["N", 0.8333, 1.0, 0.1225], ["N", 0.6667, 0.1667, 0.1225], ["N", 0.8333, 0.5, 0.1225], ["N", 0.0, 0.8333, 0.1225], ["N", 1.0, 0.3333, 0.1225], ["Ga", 0.1667, 0.6667, 0.1636], ["Ga", 0.3333, 1.0, 0.1636], ["Ga", 0.1667, 0.1667, 0.1636], ["Ga", 0.3333, 0.5, 0.1636], ["Ga", 0.5, 0.8333, 0.1636], ["Ga", 0.5, 0.3333, 0.1636], ["Ga", 0.6667, 0.6667, 0.1636], ["Ga", 0.8333, 1.0, 0.1636], ["Ga", 0.6667, 0.1667, 0.1636], ["Ga", 0.8333, 0.5, 0.1636], ["Ga", 0.0, 0.8333, 0.1636], ["Ga", 1.0, 0.3333, 0.1636], ["N", 0.0, 0.5, 0.177], ["N", 0.1667, 0.8333, 0.177], ["N", 0.0, 0.0, 0.177], ["N", 0.1667, 0.3333, 0.177], ["N", 0.3333, 0.6667, 0.177], ["N", 0.3333, 0.1667, 0.177], ["N", 0.5, 0.5, 0.177], ["N", 0.6667, 0.8333, 0.177], ["N", 0.5, 0.0, 0.177], ["N", 0.6667, 0.3333, 0.177], ["N", 0.8333, 0.6667, 0.177], ["N", 0.8333, 0.1667, 0.177], ["Ga", 0.0, 0.5, 0.2181], ["Ga", 0.1667, 0.8333, 0.2181], ["Ga", 0.0, 0.0, 0.2181], ["Ga", 0.1667, 0.3333, 0.2181], ["Ga", 0.3333, 0.6667, 0.2181], ["Ga", 0.3333, 0.1667, 0.2181], ["Ga", 0.5, 0.5, 0.2181], ["Ga", 0.6667, 0.8333, 0.2181], ["Ga", 0.5, 0.0, 0.2181], ["Ga", 0.6667, 0.3333, 0.2181], ["Ga", 0.8333, 0.6667, 0.2181], ["Ga", 0.8333, 0.1667, 0.2181], ["N", 0.1667, 0.6667, 0.2315], ["N", 0.3333, 1.0, 0.2315], ["N", 0.1667, 0.1667, 0.2315], ["N", 0.3333, 0.5, 0.2315], ["N", 0.5, 0.8333, 0.2315], ["N", 0.5, 0.3333, 0.2315], ["N", 0.6667, 0.6667, 0.2315], ["N", 0.8333, 1.0, 0.2315], ["N", 0.6667, 0.1667, 0.2315], ["N", 0.8333, 0.5, 0.2315], ["N", 0.0, 0.8333, 0.2315], ["N", 1.0, 0.3333, 0.2315], ["H", 0.3333, 1.0, 0.253], ["H", 0.1667, 0.1667, 0.253], ["H", 0.3333, 0.5, 0.253], ["H", 0.5, 0.8333, 0.253], ["H", 0.6667, 0.6667, 0.253], ["H", 0.6667, 0.1667, 0.253], ["H", 0.8333, 0.5, 0.253], ["H", 0.0, 0.8333, 0.253], ["H", 1.0, 0.3333, 0.253], ["N", 0.1517, 0.0098, 0.7326], ["O", 0.9914, 0.081, 0.6916], ["Y", 0.8195, 0.7488, 0.8719], ["N", 0.7866, 0.2555, 0.6954], ["O", 0.1488, 0.3566, 0.9627], ["O", 0.2802, 0.4171, 0.8581], ["Sc", 0.8133, 0.3283, 0.6514], ["O", 0.8788, 0.9959, 0.8676], ["O", 0.3414, 0.1605, 0.7917], ["O", 0.5203, 0.5385, 0.7956], ["Sc", 0.4633, 0.1144, 0.8807], ["N", 0.8138, 0.6865, 0.9591], ["Sc", 0.4471, 0.8841, 0.8446], ["O", 0.9986, 0.1592, 0.7536], ["O", 0.1098, 0.7469, 0.7919], ["Sc", 0.8455, 0.4468, 0.7143], ["Sc", 0.466, 0.8606, 0.6536], ["O", 0.4951, 0.0178, 0.6269], ["Sc", 0.3343, 0.4851, 0.9426], ["Sc", 0.8658, 0.4546, 0.8876], ["Sc", 0.3092, 0.2854, 0.8274], ["Y", 0.6932, 0.577, 0.7647], ["O", 0.7126, 0.9042, 0.797], ["O", 0.067, 0.5764, 0.8804], ["Y", 0.9296, 0.6025, 0.8204], ["N", 0.9823, 0.0161, 0.6295], ["O", 0.3349, 0.3047, 0.7433], ["N", 0.0108, 0.7439, 0.6219], ["Y", 0.1999, 0.567, 0.7188], ["Sc", 0.8397, 0.9454, 0.76], ["O", 0.7583, 0.4697, 0.7935], ["Y", 0.4683, 0.1754, 0.6504], ["N", 0.6163, 0.7673, 0.6306], ["N", 0.199, 0.2163, 0.9113], ["O", 0.965, 0.3872, 0.7412], ["N", 0.0157, 0.8599, 0.9003], ["Sc", 0.0806, 0.0532, 0.8827], ["O", 0.8473, 0.1512, 0.961], ["Sc", 0.169, 0.14, 0.7682], ["Sc", 0.6202, 0.0566, 0.7057], ["N", 0.4488, 0.4226, 0.9627], ["O", 0.0829, 0.508, 0.8159], ["N", 0.068, 0.0381, 0.96], ["Sc", 0.9398, 0.2266, 0.7158], ["O", 0.124, 0.8821, 0.6783], ["Y", 0.6013, 0.7464, 0.7044], ["O", 0.4489, 0.0077, 0.6798], ["N", 0.867, 0.267, 0.8969], ["N", 0.1426, 0.1055, 0.8413], ["Sc", 0.7503, 0.0877, 0.8765], ["Sc", 0.4879, 0.2093, 0.7586], ["O", 0.4498, 0.5304, 0.9062], ["Sc", 0.3027, 0.0064, 0.7051], ["Y", 0.2017, 0.9538, 0.8179], ["Sc", 0.3824, 0.3393, 0.888], ["Y", 0.0573, 0.3872, 0.855], ["O", 0.2887, 0.1147, 0.6258], ["Sc", 0.1532, 0.7968, 0.881], ["N", 0.6966, 0.9733, 0.7371], ["Sc", 0.0345, 0.1841, 0.9407], ["O", 0.2243, 0.3658, 0.6267], ["N", 0.543, 0.5348, 0.6772], ["Sc", 0.7791, 0.9407, 0.6481], ["Y", 0.3125, 0.1197, 0.9406], ["O", 0.3153, 0.947, 0.8551], ["Sc", 0.3705, 0.4755, 0.7674], ["Y", 0.0532, 0.7955, 0.7516], ["Y", 0.0913, 0.6562, 0.6543], ["Y", 0.5695, 0.9776, 0.7733], ["Sc", 0.9468, 0.0364, 0.8252], ["N", 0.3629, 0.2055, 0.691], ["O", 0.3853, 0.8891, 0.8036], ["O", 0.6464, 0.3965, 0.7347], ["Y", 0.7248, 0.6073, 0.6521], ["O", 0.1785, 0.837, 0.9587], ["O", 0.21, 0.325, 0.792], ["N", 0.8471, 0.7765, 0.7413], ["N", 0.4575, 0.27, 0.853], ["Y", 0.0437, 0.2266, 0.6501], ["O", 0.5229, 0.5725, 0.7377], ["Sc", 0.1088, 0.9474, 0.6393], ["O", 0.3639, 0.6735, 0.9588], ["O", 0.7861, 0.7059, 0.8258], ["Y", 0.3913, 0.8617, 0.9313], ["O", 0.2626, 0.5796, 0.7647], ["O", 0.6037, 0.0899, 0.8494], ["O", 0.0527, 0.6484, 0.7203], ["O", 0.613, 0.1812, 0.7838], ["O", 0.0389, 0.7859, 0.8476], ["O", 0.3613, 0.7644, 0.884], ["O", 0.493, 0.2615, 0.9122], ["O", 0.02, 0.972, 0.7902], ["Y", 0.6969, 0.1859, 0.9377], ["Y", 0.0191, 0.3368, 0.783], ["Sc", 0.6161, 0.7184, 0.8194], ["O", 0.9394, 0.2131, 0.8235], ["Sc", 0.2532, 0.6761, 0.7994], ["N", 0.143, 0.3635, 0.6948], ["O", 0.8569, 0.5255, 0.6748], ["O", 0.8023, 0.7978, 0.6767], ["O", 0.6134, 0.7431, 0.8618], ["N", 0.8266, 0.1616, 0.6342], ["Sc", 0.1943, 0.2058, 0.7082], ["Sc", 0.4128, 0.6256, 0.8718], ["Sc", 0.0002, 0.8344, 0.9428], ["O", 0.3053, 0.9771, 0.9082], ["O", 0.4013, 0.6893, 0.8287], ["O", 0.8291, 0.4114, 0.8474], ["O", 0.7091, 0.364, 0.9608], ["N", 0.3797, 0.6968, 0.6908], ["N", 0.4884, 0.0439, 0.9595], ["Sc", 0.9668, 0.8928, 0.7015], ["O", 0.6496, 0.9381, 0.6784], ["N", 0.2967, 0.6924, 0.6326], ["Y", 0.6339, 0.2876, 0.8243], ["O", 0.7597, 0.5541, 0.8957], ["Sc", 0.4954, 0.4064, 0.7096], ["Y", 0.36, 0.5447, 0.6554], ["Y", 0.648, 0.4979, 0.9368], ["O", 0.9897, 0.4616, 0.6306], ["O", 0.6609, 0.3557, 0.6306], ["O", 0.5878, 0.0271, 0.904], ["O", 0.4592, 0.0426, 0.7377]]}, "structure_after_r2scan": {"lattice_angstrom": [[9.567, 5.524, 0.0], [-9.567, 5.524, 0.0], [0.0, 0.0, 47.631]], "sites_fractional": [["Ga", 0.9988, 0.4907, 0.5906], ["Ga", 0.1495, 0.8196, 0.5876], ["Ga", 0.9903, 0.0048, 0.5892], ["Ga", 0.1733, 0.3371, 0.5888], ["Ga", 0.3262, 0.6716, 0.5942], ["Ga", 0.3187, 0.153, 0.5875], ["Ga", 0.501, 0.5025, 0.583], ["Ga", 0.6545, 0.8198, 0.5915], ["Ga", 0.4966, 0.9965, 0.5886], ["Ga", 0.6648, 0.3336, 0.5897], ["Ga", 0.8619, 0.6789, 0.5887], ["Ga", 0.8269, 0.1601, 0.5935], ["N", 0.1593, 0.6586, 0.5755], ["N", 0.3248, 0.9891, 0.5751], ["N", 0.1627, 0.1676, 0.5747], ["N", 0.3366, 0.5085, 0.5759], ["N", 0.4937, 0.828, 0.576], ["N", 0.4929, 0.3274, 0.577], ["N", 0.6774, 0.6628, 0.5764], ["N", 0.8194, 0.9935, 0.5762], ["N", 0.6651, 0.1685, 0.5764], ["N", 0.8342, 0.4981, 0.5767], ["N", 0.0019, 0.8475, 0.5722], ["N", 0.999, 0.3263, 0.5766], ["Ga", 0.1663, 0.6652, 0.535], ["Ga", 0.3322, 0.9974, 0.5345], ["Ga", 0.165, 0.1662, 0.5344], ["Ga", 0.3318, 0.502, 0.5345], ["Ga", 0.4988, 0.832, 0.5355], ["Ga", 0.4994, 0.3312, 0.5343], ["Ga", 0.6707, 0.669, 0.5346], ["Ga", 0.8312, 0.9996, 0.5356], ["Ga", 0.6676, 0.1665, 0.5354], ["Ga", 0.8342, 0.5, 0.5351], ["Ga", 0.0006, 0.8359, 0.533], ["Ga", 0.9989, 0.3316, 0.5356], ["N", 0.0, 0.5, 0.5211], ["N", 0.1667, 0.8333, 0.5211], ["N", 0.0, 0.0, 0.5211], ["N", 0.1667, 0.3333, 0.5211], ["N", 0.3333, 0.6667, 0.5211], ["N", 0.3333, 0.1667, 0.5211], ["N", 0.5, 0.5, 0.5211], ["N", 0.6667, 0.8333, 0.5211], ["N", 0.5, 0.0, 0.5211], ["N", 0.6667, 0.3333, 0.5211], ["N", 0.8333, 0.6667, 0.5211], ["N", 0.8333, 0.1667, 0.5211], ["Ga", 0.0, 0.5, 0.48], ["Ga", 0.1667, 0.8333, 0.48], ["Ga", 0.0, 0.0, 0.48], ["Ga", 0.1667, 0.3333, 0.48], ["Ga", 0.3333, 0.6667, 0.48], ["Ga", 0.3333, 0.1667, 0.48], ["Ga", 0.5, 0.5, 0.48], ["Ga", 0.6667, 0.8333, 0.48], ["Ga", 0.5, 0.0, 0.48], ["Ga", 0.6667, 0.3333, 0.48], ["Ga", 0.8333, 0.6667, 0.48], ["Ga", 0.8333, 0.1667, 0.48], ["N", 0.1667, 0.6667, 0.4666], ["N", 0.3333, 1.0, 0.4666], ["N", 0.1667, 0.1667, 0.4666], ["N", 0.3333, 0.5, 0.4666], ["N", 0.5, 0.8333, 0.4666], ["N", 0.5, 0.3333, 0.4666], ["N", 0.6667, 0.6667, 0.4666], ["N", 0.8333, 1.0, 0.4666], ["N", 0.6667, 0.1667, 0.4666], ["N", 0.8333, 0.5, 0.4666], ["N", 0.0, 0.8333, 0.4666], ["N", 1.0, 0.3333, 0.4666], ["Ga", 0.1667, 0.6667, 0.4255], ["Ga", 0.3333, 1.0, 0.4255], ["Ga", 0.1667, 0.1667, 0.4255], ["Ga", 0.3333, 0.5, 0.4255], ["Ga", 0.5, 0.8333, 0.4255], ["Ga", 0.5, 0.3333, 0.4255], ["Ga", 0.6667, 0.6667, 0.4255], ["Ga", 0.8333, 1.0, 0.4255], ["Ga", 0.6667, 0.1667, 0.4255], ["Ga", 0.8333, 0.5, 0.4255], ["Ga", 0.0, 0.8333, 0.4255], ["Ga", 1.0, 0.3333, 0.4255], ["N", 0.0, 0.5, 0.412], ["N", 0.1667, 0.8333, 0.412], ["N", 0.0, 0.0, 0.412], ["N", 0.1667, 0.3333, 0.412], ["N", 0.3333, 0.6667, 0.412], ["N", 0.3333, 0.1667, 0.412], ["N", 0.5, 0.5, 0.412], ["N", 0.6667, 0.8333, 0.412], ["N", 0.5, 0.0, 0.412], ["N", 0.6667, 0.3333, 0.412], ["N", 0.8333, 0.6667, 0.412], ["N", 0.8333, 0.1667, 0.412], ["Ga", 0.0, 0.5, 0.371], ["Ga", 0.1667, 0.8333, 0.371], ["Ga", 0.0, 0.0, 0.371], ["Ga", 0.1667, 0.3333, 0.371], ["Ga", 0.3333, 0.6667, 0.371], ["Ga", 0.3333, 0.1667, 0.371], ["Ga", 0.5, 0.5, 0.371], ["Ga", 0.6667, 0.8333, 0.371], ["Ga", 0.5, 0.0, 0.371], ["Ga", 0.6667, 0.3333, 0.371], ["Ga", 0.8333, 0.6667, 0.371], ["Ga", 0.8333, 0.1667, 0.371], ["N", 0.1667, 0.6667, 0.3575], ["N", 0.3333, 1.0, 0.3575], ["N", 0.1667, 0.1667, 0.3575], ["N", 0.3333, 0.5, 0.3575], ["N", 0.5, 0.8333, 0.3575], ["N", 0.5, 0.3333, 0.3575], ["N", 0.6667, 0.6667, 0.3575], ["N", 0.8333, 1.0, 0.3575], ["N", 0.6667, 0.1667, 0.3575], ["N", 0.8333, 0.5, 0.3575], ["N", 0.0, 0.8333, 0.3575], ["N", 1.0, 0.3333, 0.3575], ["H", 0.3333, 1.0, 0.3361], ["H", 0.1667, 0.1667, 0.3361], ["H", 0.3333, 0.5, 0.3361], ["H", 0.5, 0.8333, 0.3361], ["H", 0.6667, 0.6667, 0.3361], ["H", 0.6667, 0.1667, 0.3361], ["H", 0.8333, 0.5, 0.3361], ["H", 0.0, 0.8333, 0.3361], ["H", 1.0, 0.3333, 0.3361], ["Ga", 0.0017, 0.5023, 0.0062], ["Ga", 0.1677, 0.8362, 0.9976], ["Ga", 0.0092, 0.0028, 0.9971], ["Ga", 0.1694, 0.3387, 0.0002], ["Ga", 0.3414, 0.6681, 0.9971], ["Ga", 0.3394, 0.1767, 0.0067], ["Ga", 0.4969, 0.4912, 0.999], ["Ga", 0.6691, 0.8324, 0.0057], ["Ga", 0.5007, 0.0081, 0.9964], ["Ga", 0.6749, 0.3367, 0.9989], ["Ga", 0.8303, 0.6702, 0.9968], ["Ga", 0.8358, 0.1637, 0.999], ["N", 0.1736, 0.6701, 0.0116], ["N", 0.3323, 0.0025, 0.0133], ["N", 0.1696, 0.1737, 0.0142], ["N", 0.3349, 0.5034, 0.0136], ["N", 0.5022, 0.8385, 0.0121], ["N", 0.5116, 0.3349, 0.0155], ["N", 0.6613, 0.662, 0.0139], ["N", 0.8392, 0.9994, 0.0131], ["N", 0.6717, 0.1683, 0.0127], ["N", 0.8368, 0.5061, 0.0136], ["N", 0.0016, 0.8337, 0.0128], ["N", 0.9995, 0.3332, 0.0138], ["Ga", 0.1696, 0.6692, 0.0541], ["Ga", 0.3331, 0.9989, 0.0544], ["Ga", 0.1654, 0.1671, 0.055], ["Ga", 0.3339, 0.5009, 0.054], ["Ga", 0.499, 0.8343, 0.054], ["Ga", 0.5029, 0.3349, 0.0557], ["Ga", 0.6661, 0.6646, 0.0547], ["Ga", 0.8357, 0.0011, 0.0545], ["Ga", 0.6669, 0.1669, 0.0535], ["Ga", 0.8319, 0.5011, 0.0546], ["Ga", 0.9999, 0.8332, 0.0533], ["Ga", 0.9996, 0.3319, 0.055], ["N", 0.0, 0.5, 0.068], ["N", 0.1667, 0.8333, 0.068], ["N", 0.0, 0.0, 0.068], ["N", 0.1667, 0.3333, 0.068], ["N", 0.3333, 0.6667, 0.068], ["N", 0.3333, 0.1667, 0.068], ["N", 0.5, 0.5, 0.068], ["N", 0.6667, 0.8333, 0.068], ["N", 0.5, 0.0, 0.068], ["N", 0.6667, 0.3333, 0.068], ["N", 0.8333, 0.6667, 0.068], ["N", 0.8333, 0.1667, 0.068], ["Ga", 0.0, 0.5, 0.1091], ["Ga", 0.1667, 0.8333, 0.1091], ["Ga", 0.0, 0.0, 0.1091], ["Ga", 0.1667, 0.3333, 0.1091], ["Ga", 0.3333, 0.6667, 0.1091], ["Ga", 0.3333, 0.1667, 0.1091], ["Ga", 0.5, 0.5, 0.1091], ["Ga", 0.6667, 0.8333, 0.1091], ["Ga", 0.5, 0.0, 0.1091], ["Ga", 0.6667, 0.3333, 0.1091], ["Ga", 0.8333, 0.6667, 0.1091], ["Ga", 0.8333, 0.1667, 0.1091], ["N", 0.1667, 0.6667, 0.1225], ["N", 0.3333, 1.0, 0.1225], ["N", 0.1667, 0.1667, 0.1225], ["N", 0.3333, 0.5, 0.1225], ["N", 0.5, 0.8333, 0.1225], ["N", 0.5, 0.3333, 0.1225], ["N", 0.6667, 0.6667, 0.1225], ["N", 0.8333, 1.0, 0.1225], ["N", 0.6667, 0.1667, 0.1225], ["N", 0.8333, 0.5, 0.1225], ["N", 0.0, 0.8333, 0.1225], ["N", 1.0, 0.3333, 0.1225], ["Ga", 0.1667, 0.6667, 0.1636], ["Ga", 0.3333, 1.0, 0.1636], ["Ga", 0.1667, 0.1667, 0.1636], ["Ga", 0.3333, 0.5, 0.1636], ["Ga", 0.5, 0.8333, 0.1636], ["Ga", 0.5, 0.3333, 0.1636], ["Ga", 0.6667, 0.6667, 0.1636], ["Ga", 0.8333, 1.0, 0.1636], ["Ga", 0.6667, 0.1667, 0.1636], ["Ga", 0.8333, 0.5, 0.1636], ["Ga", 0.0, 0.8333, 0.1636], ["Ga", 1.0, 0.3333, 0.1636], ["N", 0.0, 0.5, 0.177], ["N", 0.1667, 0.8333, 0.177], ["N", 0.0, 0.0, 0.177], ["N", 0.1667, 0.3333, 0.177], ["N", 0.3333, 0.6667, 0.177], ["N", 0.3333, 0.1667, 0.177], ["N", 0.5, 0.5, 0.177], ["N", 0.6667, 0.8333, 0.177], ["N", 0.5, 0.0, 0.177], ["N", 0.6667, 0.3333, 0.177], ["N", 0.8333, 0.6667, 0.177], ["N", 0.8333, 0.1667, 0.177], ["Ga", 0.0, 0.5, 0.2181], ["Ga", 0.1667, 0.8333, 0.2181], ["Ga", 0.0, 0.0, 0.2181], ["Ga", 0.1667, 0.3333, 0.2181], ["Ga", 0.3333, 0.6667, 0.2181], ["Ga", 0.3333, 0.1667, 0.2181], ["Ga", 0.5, 0.5, 0.2181], ["Ga", 0.6667, 0.8333, 0.2181], ["Ga", 0.5, 0.0, 0.2181], ["Ga", 0.6667, 0.3333, 0.2181], ["Ga", 0.8333, 0.6667, 0.2181], ["Ga", 0.8333, 0.1667, 0.2181], ["N", 0.1667, 0.6667, 0.2315], ["N", 0.3333, 1.0, 0.2315], ["N", 0.1667, 0.1667, 0.2315], ["N", 0.3333, 0.5, 0.2315], ["N", 0.5, 0.8333, 0.2315], ["N", 0.5, 0.3333, 0.2315], ["N", 0.6667, 0.6667, 0.2315], ["N", 0.8333, 1.0, 0.2315], ["N", 0.6667, 0.1667, 0.2315], ["N", 0.8333, 0.5, 0.2315], ["N", 0.0, 0.8333, 0.2315], ["N", 1.0, 0.3333, 0.2315], ["H", 0.3333, 1.0, 0.253], ["H", 0.1667, 0.1667, 0.253], ["H", 0.3333, 0.5, 0.253], ["H", 0.5, 0.8333, 0.253], ["H", 0.6667, 0.6667, 0.253], ["H", 0.6667, 0.1667, 0.253], ["H", 0.8333, 0.5, 0.253], ["H", 0.0, 0.8333, 0.253], ["H", 1.0, 0.3333, 0.253], ["N", 0.1514, 0.9927, 0.7324], ["O", 0.9923, 0.0723, 0.6919], ["Y", 0.8301, 0.7329, 0.8708], ["N", 0.7864, 0.2421, 0.6939], ["O", 0.1501, 0.3519, 0.9619], ["O", 0.286, 0.3998, 0.8577], ["Sc", 0.8111, 0.3207, 0.6507], ["O", 0.8772, 0.9794, 0.8664], ["O", 0.3464, 0.142, 0.792], ["O", 0.529, 0.5259, 0.7949], ["Sc", 0.4679, 0.0983, 0.8797], ["N", 0.8051, 0.6778, 0.9588], ["Sc", 0.455, 0.8688, 0.8437], ["O", 0.0189, 0.1529, 0.7524], ["O", 0.1185, 0.7349, 0.7915], ["Sc", 0.8473, 0.4302, 0.7143], ["Sc", 0.4643, 0.8442, 0.6536], ["O", 0.4922, 0.0036, 0.6266], ["Sc", 0.3369, 0.4745, 0.9422], ["Sc", 0.8778, 0.4431, 0.8875], ["Sc", 0.3116, 0.2668, 0.828], ["Y", 0.6979, 0.5652, 0.7638], ["O", 0.7171, 0.8884, 0.7951], ["O", 0.0778, 0.5664, 0.88], ["Y", 0.9371, 0.5881, 0.8195], ["N", 0.9824, 0.0118, 0.6292], ["O", 0.3441, 0.2887, 0.7436], ["N", 0.0116, 0.741, 0.6215], ["Y", 0.2005, 0.5511, 0.719], ["Sc", 0.8534, 0.9379, 0.7605], ["O", 0.7646, 0.4575, 0.7927], ["Y", 0.4656, 0.1618, 0.65], ["N", 0.6203, 0.7635, 0.6297], ["N", 0.2002, 0.2052, 0.911], ["O", 0.9635, 0.3666, 0.7406], ["N", 0.0233, 0.854, 0.9002], ["Sc", 0.0764, 0.0436, 0.8825], ["O", 0.8472, 0.1519, 0.9607], ["Sc", 0.1793, 0.1256, 0.7682], ["Sc", 0.6176, 0.0469, 0.7046], ["N", 0.451, 0.4156, 0.9632], ["O", 0.0916, 0.4964, 0.8157], ["N", 0.0556, 0.0299, 0.959], ["Sc", 0.9164, 0.1891, 0.7186], ["O", 0.1222, 0.8688, 0.6783], ["Y", 0.6034, 0.7288, 0.7035], ["O", 0.4472, 0.9952, 0.6791], ["N", 0.8834, 0.2565, 0.896], ["N", 0.143, 0.0859, 0.8413], ["Sc", 0.7584, 0.0768, 0.8764], ["Sc", 0.4953, 0.1989, 0.7587], ["O", 0.4572, 0.5144, 0.9065], ["Sc", 0.3024, 0.9957, 0.7048], ["Y", 0.2063, 0.9377, 0.8179], ["Sc", 0.3858, 0.3219, 0.8889], ["Y", 0.0642, 0.3734, 0.8543], ["O", 0.2867, 0.1032, 0.6253], ["Sc", 0.1581, 0.7847, 0.8812], ["N", 0.731, 0.9992, 0.7365], ["Sc", 0.0337, 0.1819, 0.9394], ["O", 0.2164, 0.3534, 0.6266], ["N", 0.5439, 0.5241, 0.6771], ["Sc", 0.7791, 0.9319, 0.6482], ["Y", 0.3013, 0.0843, 0.9393], ["O", 0.32, 0.9269, 0.8542], ["Sc", 0.3761, 0.4593, 0.7674], ["Y", 0.0529, 0.7799, 0.7516], ["Y", 0.088, 0.6488, 0.6546], ["Y", 0.5822, 0.9725, 0.7725], ["Sc", 0.9497, 0.0209, 0.8245], ["N", 0.36, 0.1927, 0.6904], ["O", 0.3977, 0.8747, 0.8025], ["O", 0.6498, 0.3836, 0.7339], ["Y", 0.7267, 0.5957, 0.6522], ["O", 0.1711, 0.8422, 0.959], ["O", 0.22, 0.3086, 0.7923], ["N", 0.8471, 0.7662, 0.7402], ["N", 0.461, 0.252, 0.8533], ["Y", 0.0392, 0.2178, 0.6511], ["O", 0.525, 0.5599, 0.7372], ["Sc", 0.1059, 0.9412, 0.6401], ["O", 0.367, 0.6647, 0.9583], ["O", 0.7981, 0.6971, 0.8238], ["Y", 0.414, 0.8493, 0.9286], ["O", 0.257, 0.5525, 0.765], ["O", 0.6102, 0.077, 0.8493], ["O", 0.0504, 0.6307, 0.7206], ["O", 0.6198, 0.1708, 0.7839], ["O", 0.0415, 0.7681, 0.8476], ["O", 0.3814, 0.7531, 0.8834], ["O", 0.4925, 0.2389, 0.9125], ["O", 0.0237, 0.9579, 0.7893], ["Y", 0.6931, 0.1796, 0.9375], ["Y", 0.0347, 0.3293, 0.7821], ["Sc", 0.6241, 0.7031, 0.8187], ["O", 0.9487, 0.201, 0.8221], ["Sc", 0.2611, 0.6623, 0.7991], ["N", 0.1667, 0.3631, 0.6924], ["O", 0.8565, 0.5146, 0.6746], ["O", 0.8063, 0.7889, 0.6758], ["O", 0.6223, 0.7174, 0.861], ["N", 0.8257, 0.1558, 0.6334], ["Sc", 0.1932, 0.1998, 0.7086], ["Sc", 0.4227, 0.6077, 0.8709], ["Sc", 0.9903, 0.8272, 0.9428], ["O", 0.3134, 0.9524, 0.9073], ["O", 0.4097, 0.6737, 0.8283], ["O", 0.8385, 0.3993, 0.8472], ["O", 0.7098, 0.3584, 0.9608], ["N", 0.3824, 0.6866, 0.6917], ["N", 0.4884, 0.0294, 0.9583], ["Sc", 0.9686, 0.8831, 0.7018], ["O", 0.648, 0.9235, 0.6788], ["N", 0.2936, 0.677, 0.6333], ["Y", 0.6417, 0.2755, 0.8244], ["O", 0.7706, 0.5407, 0.8958], ["Sc", 0.4961, 0.3919, 0.7093], ["Y", 0.3451, 0.5204, 0.6584], ["Y", 0.6468, 0.4884, 0.936], ["O", 0.984, 0.4588, 0.6297], ["O", 0.6573, 0.3467, 0.6301], ["O", 0.5997, 0.0167, 0.9041], ["O", 0.4665, 0.0336, 0.7372]]}, "definitions": "The barrier for holes is the channel's valence edge less the insulator's, and that for electrons is the insulator's conduction edge less the channel's. By our own rule, the glass's valence edge passes over one filled level for every 20 anions, which in oxides usually puts it 0.2 to 0.7 eV under the highest, and with nitrogen can put it further. Its conduction edge passes over up to as many empty levels that are spread over fewer than ten atoms.", "run_times": ["r²SCAN and HSE06 on the channel's crystal (4 atoms): 11 s on 16 vCPUs (Intel Xeon).", "melt, quench and vibrations of the glass with PET-MAD, 6 runs (104 atoms): 1,626 to 2,167 s each on 4 vCPUs (AMD EPYC).", "r²SCAN relaxation of the glass in the DFT code, 6 runs (104 atoms): 159 to 746 s each on 16 vCPUs (Intel Xeon).", "levels of the glass in the DFT code, once with HSE06 and twice with dielectric-dependent PBE0, 6 runs (104 atoms): 358 to 598 s each on 16 vCPUs (Intel Xeon).", "melt and quench of the insulator on the channel with PET-MAD, 10 runs (291 atoms): 619 to 1,644 s each on 16 vCPUs (AMD EPYC, Intel Xeon).", "r²SCAN relaxation of the stack in the DFT code, 10 runs (381 atoms): 455 to 1,761 s each on 16 vCPUs (Intel Xeon)."]}